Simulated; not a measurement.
{"material": "amorphous SiO₂/largely crystalline HfO₂ with an oxide layer of 75% Tc and 25% Na", "family": "dipole layers between amorphous silica and largely crystalline hafnia", "design": {"dopant": "Na", "codopant": "Tc", "share": 75}, "added_cations_1e14_per_cm2": {"Na": 1.81, "Tc": 5.44}, "method": "Learned potentials made this structure. NEP89 quenched the two films, and PET-MAD relaxed them, and then, with every mass set to 25 u, melted the middle of the stack at 5000 K, held it at 3200 K for 4.5 ps, cooled it to 1400 K in 9 ps and then to 100 K, and relaxed it. r²SCAN at 500 eV (PAW, Γ point, dipole correction) then relaxed it for up to 12 steps, towards 0.12 eV/Å. Atoms tagged 0 stayed where the potentials put them, and those tagged 2 moved as one body. The undoped stacks' and crystalline oxides' values were calculated beforehand in the DFT code, with the same PAW files. A threshold shift is the vacuum step of a blank, which is the same stack with a layer of HfO₂, less this stack's. In trials with Tc alone, no chain of bonds joined the silica to the hafnia in 8 of 11 cells. The shift of such a cell is that of two separate faces with the oxide between them, and not of a bonded gate stack.", "check_against_measurements": "This method missed its check: for six elements, differences between mean shifts were 0.32 V off, where 0.25 was allowed and predicting no change gives 0.44. That supports a large change's direction, and not its size. The other quantities are unchecked. No measured shift was compared for Na. No measured shift was compared for Tc.", "limits": "There is no silicon channel, gate metal or fixed charge, and the layer was put at the interface by hand. The potentials have no explicit long-range electrostatics. PET-MAD's energies favour large dipoles more than r²SCAN's do, so it probably exaggerates differences between layers. The slab's free faces can set its gap. The melt's height is fixed by an assumed volume for each oxide, which the added thickness mostly repeats.", "note": "This is one small glass. Its step scatters from glass to glass by 0.6 to 1.2 V, depending on the layer, so only the mean of many is a prediction. A state's shares are as the DFT code divides it among the atoms, and another division would give other shares.", "zero_of_the_shifts": "The blank only adds HfO₂ to HfO₂, which should shift nothing, yet its vacuum step lies 0.26 ± 0.05 V from that of the stack with no layer, for an unknown cause. So the zero of these shifts is unsure by about that much, and those from the blank were mostly more negative than the measured ones.", "left_out_of_the_mean_because": "the gap was under 0.2 eV", "r2SCAN": {"vacuum_step_hafnia_less_silica_eV": -2.709, "slab_gap_eV": 0.018, "highest_filled_state_shares": {"O": 0.95, "Si": 0.04, "Hf": 0.0, "Na": 0.01, "Tc": 0.0}, "lowest_empty_state_shares": {"O": 0.41, "Si": 0.0, "Hf": 0.04, "Na": 0.0, "Tc": 0.55}, "threshold_shift_V": 1.216, "largest_force_left_eV_per_angstrom": 0.555, "dopants": {"Na": {"effective_coordination_number": 4.11, "oxygen_bond_angstrom": 2.359, "share_of_its_oxygens_on_Si": 0.5, "share_of_its_oxygens_on_Hf": 0.0}, "Tc": {"effective_coordination_number": 4.13, "oxygen_bond_angstrom": 1.741, "share_of_its_oxygens_on_Si": 0.0, "share_of_its_oxygens_on_Hf": 0.54}}, "Si_O_Si_bridges": 48, "oxygens_on_one_Si": 1, "O_O_bonds": 0}, "structure_from_the_learned_potentials": {"cell_angstrom": [10.5, 10.5, 31.0], "elements": "O Si Si O O Si Si O O Si O O Si O O O O O Si O O O O O O O O O Si O O Si O O O Si Si O O O Si O O O Si O O Si O O Si Si Si O Si O O O O Si O O Si Si Si O Si Si O O O O Hf Hf O Hf Hf O O O Hf Hf O O O O O O O O O O Hf O O O Hf Hf Hf O O O O O O Hf O Hf O O O O O O O O O Hf Hf Hf O O O Hf O O O Hf O O Hf Hf Hf O O Hf O O Hf O O Hf O Hf O O O Na O Tc Tc O O O O O O O O O Tc O O Tc O O O Tc O O Tc Na O O", "tags": "100010111110100100110000101010101110111100001000010111000110101000100110121112112212122212122221121221112221121211222221211111121211212222111122111111111111111111111111111111", "positions_angstrom": [[10.267, 0.129, 9.735], [2.773, 7.508, 5.91], [5.548, 6.995, 6.715], [3.584, 1.217, 7.656], [2.556, 1.689, 9.953], [3.217, 6.475, 8.421], [10.314, 5.189, 10.454], [2.828, 3.305, 12.025], [4.281, 10.215, 9.852], [4.475, 10.059, 11.472], [8.278, 2.528, 9.029], [2.497, 7.604, 7.51], [2.409, 1.813, 11.582], [8.548, 8.969, 5.753], [0.393, 4.509, 6.489], [0.002, 9.195, 11.943], [6.854, 7.806, 7.227], [10.115, 5.268, 8.852], [3.899, 1.175, 9.223], [4.261, 8.545, 11.998], [9.142, 8.653, 8.323], [6.147, 5.694, 5.953], [2.276, 0.732, 5.523], [8.913, 0.657, 7.29], [1.29, 4.698, 10.793], [10.33, 0.14, 5.145], [0.868, 1.274, 11.894], [8.212, 4.478, 7.196], [10.267, 0.184, 11.38], [4.796, 1.503, 5.373], [9.184, 4.136, 10.978], [2.027, 4.667, 6.443], [2.923, 6.452, 9.995], [8.754, 0.43, 11.906], [5.182, 2.113, 9.578], [0.05, 9.358, 8.743], [5.353, 3.724, 9.384], [3.457, 0.64, 12.176], [6.041, 10.421, 11.872], [1.822, 7.556, 12.193], [6.69, 4.342, 6.654], [7.545, 0.778, 5.029], [4.416, 7.71, 5.758], [2.776, 3.269, 6.033], [7.317, 0.68, 11.214], [5.593, 3.934, 7.796], [2.401, 5.958, 5.475], [9.656, 5.201, 7.305], [9.346, 6.672, 6.694], [7.224, 2.29, 11.414], [8.824, 0.057, 5.758], [2.912, 4.912, 11.007], [0.615, 7.891, 11.22], [0.9, 8.332, 9.665], [1.202, 10.078, 5.85], [2.55, 5.073, 7.931], [4.798, 6.534, 8.075], [10.077, 6.639, 11.143], [4.03, 4.303, 9.99], [6.364, 1.635, 5.786], [6.678, 4.361, 10.074], [6.475, 1.238, 7.368], [7.905, 3.355, 10.403], [3.366, 1.736, 6.14], [7.773, 1.135, 8.352], [0.888, 9.844, 7.441], [3.338, 7.329, 12.691], [8.456, 7.984, 7.018], [6.737, 3.186, 5.541], [3.592, 5.741, 12.271], [7.388, 0.218, 9.632], [1.851, 8.677, 5.257], [2.706, 0.486, 20.566], [4.65, 2.149, 25.545], [9.475, 5.631, 15.608], [8.257, 3.235, 21.924], [1.079, 3.181, 21.796], [2.899, 1.0, 25.969], [8.251, 9.606, 20.337], [6.35, 7.341, 22.035], [2.897, 10.066, 24.442], [6.403, 10.065, 24.44], [1.97, 1.132, 15.747], [4.65, 3.402, 23.963], [2.989, 8.009, 18.392], [6.402, 8.692, 25.91], [9.9, 8.691, 25.921], [8.161, 8.654, 23.958], [10.009, 7.204, 21.933], [2.898, 6.253, 25.97], [6.428, 9.867, 22.203], [4.65, 0.677, 24.154], [9.898, 4.811, 24.446], [8.15, 5.93, 24.15], [6.401, 1.0, 25.968], [4.594, 10.009, 20.382], [8.206, 8.288, 21.834], [4.65, 7.399, 25.542], [4.72, 8.545, 21.831], [1.142, 8.653, 23.958], [8.152, 3.404, 23.961], [9.901, 9.735, 22.323], [9.865, 4.563, 22.293], [2.823, 1.832, 22.251], [1.149, 0.68, 24.153], [2.897, 4.813, 24.448], [4.649, 5.927, 24.155], [9.875, 0.57, 20.618], [6.257, 4.872, 18.745], [6.402, 3.441, 25.916], [1.104, 1.703, 20.362], [8.152, 0.68, 24.15], [8.149, 6.755, 20.346], [2.98, 7.384, 21.534], [1.149, 3.402, 23.966], [2.896, 8.692, 25.91], [6.4, 6.252, 25.969], [8.152, 2.147, 25.544], [6.4, 4.814, 24.445], [8.158, 2.704, 18.575], [4.651, 8.652, 23.958], [3.776, 2.29, 20.086], [4.809, 4.328, 20.676], [4.881, 3.503, 18.763], [8.044, 0.543, 16.328], [6.202, 1.991, 18.948], [1.063, 9.71, 20.333], [8.152, 7.399, 25.541], [10.055, 6.044, 18.302], [9.896, 3.439, 25.92], [1.129, 8.406, 21.84], [6.536, 0.228, 20.216], [1.146, 7.4, 25.542], [5.44, 4.496, 15.035], [9.897, 6.248, 25.97], [9.9, 10.061, 24.444], [9.9, 0.996, 25.971], [1.148, 5.928, 24.154], [6.416, 5.784, 20.591], [9.919, 2.002, 22.133], [3.903, 2.692, 17.09], [10.008, 5.718, 20.458], [2.9, 3.442, 25.921], [1.149, 2.146, 25.548], [9.064, 8.771, 17.525], [2.853, 9.762, 22.3], [6.8, 4.661, 22.238], [5.103, 8.901, 14.503], [6.528, 9.785, 18.374], [7.662, 9.543, 17.009], [3.253, 1.054, 16.812], [9.3, 1.178, 18.769], [5.696, 2.15, 22.092], [4.809, 7.101, 20.101], [7.903, 3.724, 14.041], [8.574, 4.097, 20.036], [2.948, 4.319, 22.37], [2.75, 0.434, 18.348], [7.878, 1.644, 20.775], [9.8, 3.471, 17.369], [4.235, 2.991, 21.862], [4.425, 0.023, 16.17], [7.244, 3.178, 16.758], [6.653, 3.299, 15.073], [1.505, 4.999, 16.457], [1.242, 6.969, 20.073], [3.236, 5.314, 18.848], [3.007, 6.847, 19.584], [6.92, 8.585, 15.816], [0.949, 4.383, 20.285], [10.365, 5.052, 16.904], [3.323, 5.124, 14.494], [3.585, 7.384, 14.246], [5.984, 1.834, 14.57]]}, "structure_after_r2SCAN": {"cell_angstrom": [10.5, 10.5, 31.0], "elements": "O Si Si O O Si Si O O Si O O Si O O O O O Si O O O O O O O O O Si O O Si O O O Si Si O O O Si O O O Si O O Si O O Si Si Si O Si O O O O Si O O Si Si Si O Si Si O O O O Hf Hf O Hf Hf O O O Hf Hf O O O O O O O O O O Hf O O O Hf Hf Hf O O O O O O Hf O Hf O O O O O O O O O Hf Hf Hf O O O Hf O O O Hf O O Hf Hf Hf O O Hf O O Hf O O Hf O Hf O O O Na O Tc Tc O O O O O O O O O Tc O O Tc O O O Tc O O Tc Na O O", "tags": "100010111110100100110000101010101110111100001000010111000110101000100110121112112212122212122221121221112221121211222221211111121211212222111122111111111111111111111111111111", "positions_angstrom": [[10.28, 0.114, 9.761], [2.773, 7.508, 5.91], [5.548, 6.995, 6.715], [3.584, 1.217, 7.656], [2.559, 1.659, 9.946], [3.217, 6.475, 8.421], [10.32, 5.175, 10.442], [2.854, 3.262, 12.001], [4.297, 10.203, 9.814], [4.509, 10.041, 11.422], [8.273, 2.53, 9.039], [2.497, 7.604, 7.51], [2.418, 1.76, 11.564], [8.548, 8.969, 5.753], [0.393, 4.509, 6.489], [0.055, 9.176, 11.972], [6.854, 7.806, 7.227], [10.115, 5.268, 8.852], [3.909, 1.168, 9.205], [4.327, 8.506, 11.899], [9.142, 8.653, 8.323], [6.147, 5.694, 5.953], [2.276, 0.732, 5.523], [8.913, 0.657, 7.29], [1.29, 4.639, 10.778], [10.33, 0.14, 5.145], [0.884, 1.254, 11.915], [8.212, 4.478, 7.196], [10.284, 0.157, 11.397], [4.796, 1.503, 5.373], [9.177, 4.147, 10.989], [2.027, 4.667, 6.443], [2.898, 6.442, 10.006], [8.766, 0.37, 11.931], [5.178, 2.112, 9.606], [0.05, 9.358, 8.743], [5.36, 3.714, 9.371], [3.48, 0.602, 12.145], [6.065, 10.388, 11.85], [1.897, 7.579, 12.237], [6.69, 4.342, 6.654], [7.545, 0.778, 5.029], [4.416, 7.71, 5.758], [2.776, 3.269, 6.033], [7.347, 0.666, 11.213], [5.593, 3.934, 7.796], [2.401, 5.958, 5.475], [9.656, 5.201, 7.305], [9.346, 6.672, 6.694], [7.271, 2.276, 11.444], [8.824, 0.057, 5.758], [2.903, 4.803, 11.017], [0.682, 7.884, 11.234], [0.922, 8.336, 9.679], [1.202, 10.078, 5.85], [2.55, 5.073, 7.931], [4.798, 6.534, 8.075], [10.161, 6.614, 11.181], [4.023, 4.309, 9.956], [6.364, 1.635, 5.786], [6.662, 4.342, 10.108], [6.475, 1.238, 7.368], [7.908, 3.351, 10.404], [3.366, 1.736, 6.14], [7.773, 1.135, 8.352], [0.888, 9.844, 7.441], [3.436, 7.299, 12.622], [8.456, 7.984, 7.018], [6.737, 3.186, 5.541], [3.626, 5.706, 12.204], [7.406, 0.218, 9.639], [1.851, 8.677, 5.257], [3.798, -0.182, 20.275], [5.766, 1.481, 25.27], [10.151, 5.742, 15.392], [9.355, 2.543, 21.659], [2.198, 2.545, 21.496], [4.015, 0.333, 25.694], [9.348, 8.928, 19.995], [7.456, 6.67, 21.787], [4.013, 9.399, 24.167], [7.518, 9.397, 24.165], [2.446, 0.703, 15.851], [5.766, 2.734, 23.689], [4.168, 7.423, 18.149], [7.518, 8.024, 25.635], [11.016, 8.023, 25.647], [9.277, 7.986, 23.684], [11.136, 6.558, 21.633], [4.013, 5.585, 25.696], [7.54, 9.16, 21.934], [5.766, 0.01, 23.88], [11.013, 4.143, 24.171], [9.265, 5.262, 23.876], [7.517, 0.332, 25.694], [5.719, 9.383, 20.128], [9.305, 7.657, 21.544], [5.765, 6.732, 25.267], [5.841, 7.892, 21.551], [2.257, 7.986, 23.684], [9.268, 2.736, 23.687], [10.992, 9.088, 22.043], [10.981, 3.919, 22.013], [3.957, 1.201, 21.952], [2.265, 0.013, 23.878], [4.012, 4.145, 24.174], [5.764, 5.259, 23.881], [10.929, -0.032, 20.367], [7.463, 4.198, 18.507], [7.517, 2.774, 25.642], [2.202, 1.043, 20.088], [9.268, 0.013, 23.875], [9.248, 6.101, 20.103], [4.075, 6.738, 21.234], [2.264, 2.734, 23.691], [4.011, 8.025, 25.635], [7.515, 5.584, 25.694], [9.268, 1.48, 25.269], [7.515, 4.146, 24.171], [9.054, 2.338, 18.132], [5.766, 7.984, 23.684], [4.853, 1.672, 19.79], [5.891, 3.692, 20.359], [5.976, 2.872, 18.408], [8.974, 0.542, 16.181], [7.35, 1.47, 18.927], [2.152, 9.055, 20.061], [9.267, 6.732, 25.267], [11.012, 5.479, 18.027], [11.011, 2.772, 25.645], [2.237, 7.77, 21.564], [7.672, -0.375, 19.975], [2.262, 6.733, 25.268], [5.954, 4.002, 14.664], [11.012, 5.58, 25.696], [11.016, 9.394, 24.169], [11.015, 0.329, 25.696], [2.263, 5.26, 23.88], [7.54, 5.116, 20.363], [11.072, 1.39, 21.868], [4.655, 2.105, 16.914], [11.092, 5.055, 20.2], [4.015, 2.774, 25.646], [2.264, 1.479, 25.273], [10.021, 8.542, 16.87], [3.955, 9.109, 22.023], [7.864, 3.969, 21.989], [5.776, 8.579, 13.977], [7.562, 9.375, 17.996], [8.608, 9.394, 16.551], [3.932, 0.519, 16.594], [10.161, 0.859, 18.682], [6.759, 1.49, 21.799], [5.934, 6.443, 19.823], [8.578, 3.237, 14.146], [9.61, 3.444, 19.794], [4.056, 3.695, 22.08], [3.773, -0.287, 18.116], [8.971, 0.76, 20.951], [10.222, 3.224, 16.653], [5.329, 2.378, 21.54], [4.944, -0.401, 15.616], [7.385, 2.583, 16.647], [7.134, 2.787, 14.863], [2.095, 4.565, 15.859], [2.374, 6.286, 19.711], [4.389, 4.708, 18.465], [4.131, 6.204, 19.28], [7.791, 8.655, 15.251], [2.03, 3.733, 19.97], [11.018, 4.782, 16.439], [3.878, 4.935, 14.288], [3.904, 7.285, 14.136], [6.589, 1.335, 14.222]]}, "run_times": ["melt and quench of 2 cells with the learned potential PET-MAD, 64 runs (174 atoms): 2,402 to 5,936 s each on 4 vCPUs (AMD EPYC, Intel Xeon).", "r²SCAN relaxation, 128 runs (174 atoms): 200 to 1,229 s each on 16 vCPUs (AMD EPYC, Intel Xeon).", "HSE06 single point, 3 runs (174 atoms): 1,116 to 1,695 s each on 16 vCPUs (Intel Xeon)."]}